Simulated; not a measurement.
{"series": "Ru(acac)2(CO)2* → Ru(acac)2(CO)* + CO* (acac is acetylacetonate, C5H7O2) on Ru(0001)", "what_changes": "the layer that covers the face", "about": "These values are gathered from the members' own records, and the series may have further members that aren't given here. A pair of members is compared in the methods that have both. The methods disagree on it if two put it in opposite orders, each by more than any stated margin, and it's otherwise too close to tell if one is within that margin. Signs are counted likewise. A percentage is null where the mean size is within the margin. Agreement between methods doesn't show that they're right.", "quantities": [{"quantity": "the top above the free molecule, in eV", "methods_and_checks": ["Plane-wave PAW DFT. rev-vdW-DF2 made the structures and vibrations, from starts that learned potentials proposed, and r²SCAN+rVV10, optB88-vdW and RPBE are single points on those structures. optB88-vdW is close kin to rev-vdW-DF2, so their agreement shows little. RPBE has no dispersion, so it binds large fragments too weakly, to the slab and to each other. A star marks what is adsorbed. Energies are electronic, with no zero-point energy unless they say so. PET-MAD ran with D3 dispersion. A covered cell keeps its whole layer, and no barrier to getting through that is counted. Against 15 barriers of small molecules on Ru, Rh, Ir and NiAl, derived from measurements (three are those of functionals that match molecular beams, one of them RPBE), the mean absolute error was 0.41 eV (46% of the mean size) in rev-vdW-DF2, 0.50 (55%) in r²SCAN+rVV10, 0.35 (39%) in optB88-vdW and 0.16 (18%) in RPBE. On average rev-vdW-DF2 put the 7 from the gas 0.56 eV (77%) too low, the 5 splittings on the surface 0.29 eV (31%) too low and the 3 recombinations 0.28 eV (22%) too high. In rev-vdW-DF2, 29 differences between them of over 0.2 eV (0.87 on average) were 58% off, and 86% had the right sign. So rev-vdW-DF2 missed our pass mark (0.2 eV and 25%, with differences under 50% off and 85% right in sign). RPBE met it. Trends between faces are barely tested. No measured case had a halogen, a precursor or a large ligand, or was on Mo or a silicide. That check is of clean faces. Among spectators only two values were checked, water's binding among O on Ru and CO's barrier to burning among O on Rh (with 0.44 of a layer, against the measured 0.5), and the mean absolute error was 0.18 eV (20% of the mean size) in rev-vdW-DF2, 0.33 (37%) in r²SCAN+rVV10, 0.18 (21%) in optB88-vdW and 0.27 (30%) in RPBE. These are too few for a pass."], "members": [{"member": "none", "rev-vdW-DF2": -2.78, "r²SCAN+rVV10": -3.46, "optB88-vdW": -2.74, "RPBE": 0.56}, {"member": "acac*, 2 in the cell, or 1.3 a nm² (acac is acetylacetonate, C5H7O2)", "note": "Its own record lists doubts.", "rev-vdW-DF2": -2.46, "r²SCAN+rVV10": -3.11, "optB88-vdW": -2.55, "RPBE": 1.26}, {"member": "acac*, 3 in the cell, or 1.9 a nm² (acac is acetylacetonate, C5H7O2)", "note": "Its own record lists doubts.", "rev-vdW-DF2": -1.62, "r²SCAN+rVV10": -2.34, "optB88-vdW": -1.86, "RPBE": 2.63}, {"member": "NH*, 6 in the cell, or 3.8 a nm²", "note": "Its own record lists doubts.", "rev-vdW-DF2": -2.17, "r²SCAN+rVV10": -2.79, "optB88-vdW": -2.19, "RPBE": 1.31}, {"member": "C2H5*, 7 in the cell, or 4.4 a nm²", "note": "Its own record lists doubts. ", "rev-vdW-DF2": -1.03, "r²SCAN+rVV10": -1.67, "optB88-vdW": -1.38, "RPBE": 3.83}, {"member": "CH3*, 8 in the cell, or 5.0 a nm²", "note": "Its own record lists doubts.", "rev-vdW-DF2": -1.3, "r²SCAN+rVV10": -1.78, "optB88-vdW": -1.69, "RPBE": 2.56}, {"member": "H*, 8 in the cell, or 5.0 a nm²", "note": "Its own record lists doubts.", "rev-vdW-DF2": -2.61, "r²SCAN+rVV10": -3.27, "optB88-vdW": -2.58, "RPBE": 0.78}, {"member": "O*, 8 in the cell, or 5.0 a nm²", "note": "Its own record lists doubts.", "rev-vdW-DF2": -2.28, "r²SCAN+rVV10": -2.92, "optB88-vdW": -2.26, "RPBE": 1.29}, {"member": "CO*, 9 in the cell, or 5.7 a nm²", "note": "Its own record lists doubts.", "rev-vdW-DF2": -2.61, "r²SCAN+rVV10": -3.29, "optB88-vdW": -2.37, "RPBE": 2.38}, {"member": "NH*, 9 in the cell, or 5.7 a nm²", "note": "Its own record lists doubts.", "rev-vdW-DF2": -2.07, "r²SCAN+rVV10": -2.69, "optB88-vdW": -2.08, "RPBE": 1.48}, {"member": "H*, 12 in the cell, or 7.5 a nm²", "note": "Its own record lists doubts.", "rev-vdW-DF2": -2.39, "r²SCAN+rVV10": -3.06, "optB88-vdW": -2.38, "RPBE": 1.05}, {"member": "O*, 12 in the cell, or 7.5 a nm²", "note": "Its own record lists doubts.", "rev-vdW-DF2": -1.59, "r²SCAN+rVV10": -2.25, "optB88-vdW": -1.59, "RPBE": 2.16}, {"member": "Si*, 20 in the cell, or 12.6 a nm²", "note": "The reactants are still whole on both sides of this saddle, so it only changes how they're bound. Its own record lists doubts. ", "rev-vdW-DF2": -0.08, "r²SCAN+rVV10": -0.28, "optB88-vdW": -0.18, "RPBE": 2.2}, {"member": "Al*, 21 in the cell, or 13.2 a nm²", "note": "Its own record lists doubts.", "rev-vdW-DF2": -1.88, "r²SCAN+rVV10": -2.36, "optB88-vdW": -2.19, "RPBE": 1.38}, {"member": "Zn*, 25 in the cell, or 15.7 a nm²", "rev-vdW-DF2": 1.25, "r²SCAN+rVV10": 0.81, "optB88-vdW": 1.0, "RPBE": 3.6}, {"member": "B*, 38 in the cell, or 23.9 a nm²", "note": "Its own record lists doubts.", "rev-vdW-DF2": -0.86, "r²SCAN+rVV10": -0.95, "optB88-vdW": -0.98, "RPBE": 1.26}], "agreement": {"margin": 0.05, "all methods but RPBE": {"on_each_member's_sign": {"agree": 16, "disagree": 0}, "on_each_pair's_order": {"agree": 110, "disagree": 3, "too_close_to_tell": 7}}, "all methods": {"on_each_member's_sign": {"agree": 1, "disagree": 15}, "on_each_pair's_order": {"agree": 85, "disagree": 24, "too_close_to_tell": 11}}, "r²SCAN+rVV10 against rev-vdW-DF2": {"on_each_member's_sign": {"agree": 16, "disagree": 0}, "on_each_pair's_order": {"agree": 116, "disagree": 0, "too_close_to_tell": 4}, "mean_difference": -0.558, "mean_absolute_difference_as_percent_of_the_mean_size": 30.8, "mean_absolute_difference_in_changes_between_members_as_percent_of_their_mean_size": 15.6}, "optB88-vdW against rev-vdW-DF2": {"on_each_member's_sign": {"agree": 16, "disagree": 0}, "on_each_pair's_order": {"agree": 112, "disagree": 3, "too_close_to_tell": 5}, "mean_difference": -0.0963, "mean_absolute_difference_as_percent_of_the_mean_size": 7.7, "mean_absolute_difference_in_changes_between_members_as_percent_of_their_mean_size": 16.9}, "RPBE against rev-vdW-DF2": {"on_each_member's_sign": {"agree": 1, "disagree": 15}, "on_each_pair's_order": {"agree": 89, "disagree": 22, "too_close_to_tell": 9}, "mean_difference": 3.51, "mean_absolute_difference_as_percent_of_the_mean_size": 194.0, "mean_absolute_difference_in_changes_between_members_as_percent_of_their_mean_size": 78.0}}}]}